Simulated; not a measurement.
{"formula": "SrNiF6", "space_group": "R-3m", "property": "spin–orbit splittings at the band edges", "method": {"name": "r²SCAN with spin–orbit coupling", "program": "dft", "known_error": "In our tests on 11 semiconductors with no atom heavier than tellurium, r²SCAN's split-off energies were typically 5% under the measured ones (in Carrier and Wei, arXiv:cond-mat/0403409), while its gaps are usually too narrow, and its spin splittings have had only one test against measurement (Sakano et al., arXiv:1205.3005)."}, "notes": ["The bands, and so the gap, were made self-consistent with spin–orbit coupling, with no atom moved.", "The crystal has an inversion, which with time reversal keeps every level twofold, so no band's spins are split.", "Coordinates of k are in the reciprocal axes of the conventional cell.", "The remaining notes are on the crystal's structure and ground state.", "In a compound of low-spin Fe, Co or Ni without moments, the gap in r²SCAN+U can be too wide as well as too narrow."], "structure": {"cell": {"a": 7.105, "c": 6.626}, "sites": [["Sr", "3a", 0, 0, 0], ["Ni", "3b", 0, 0, 0.5], ["F", "18h", 0.115, 0.885, 0.6614]], "relaxed_in": "r²SCAN+U (U = 2.4 eV on Ni)", "starting_structure": "a measured one from the Crystallography Open Database"}, "values": {"r²SCAN_gap_without_the_coupling_eV": 2.1, "r²SCAN_gap_with_the_coupling_eV": 2.09, "valence_top_at": "zone-boundary point k = (0.5, 0.5, 0)", "conduction_bottom_at": "Γ", "valence_spin_splitting_meV": 0, "valence_spin_splitting_coefficient_α_eV_Å": 0, "conduction_spin_splitting_meV": 0, "conduction_spin_splitting_coefficient_α_eV_Å": 0}, "ground_state": {"method": "r²SCAN+U", "program": "dft", "energy_above_hull_meV_per_atom": 0, "magnetic_order": "none"}, "notes_on_the_results": {"notes": ["Without the coupling, neither edge is a threefold level that lies clear of the other bands, so no split-off energy is given."]}, "run_times": {"this_property": ["r²SCAN single point, 2 runs (8 atoms): 4 s (100 k-points) and 7 s (432 k-points) on 4 vCPUs.", "r²SCAN single point with band energies, 2 runs (8 atoms, 100 k-points): 3 s (bands at 30 k-points) and 5 s (bands at 82 k-points) on 4 vCPUs (AMD EPYC).", "r²SCAN+SOC single point with band energies (8 atoms, 100 k-points, with a search for the band edges): 18 s on 16 vCPUs (AMD EPYC).", "Together these used 6.1 vCPU-minutes."]}}